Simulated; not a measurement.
{"material": "amorphous GeSiO₄ on 4H-SiC", "family": "amorphous insulators on GaN and silicon carbide", "design": {"channel": "4H-SiC", "host": "Ge", "guest": "Si", "share": 0.5, "nitrogen": 0}, "what": "one periodic stack of amorphous GeSiO₄ and 4H-SiC(0001), with two interfaces", "formula": "C120Ge18H24O84Si138", "method": "Quenched from the melt with the learned potential PET-MAD, and partly relaxed in r²SCAN with the channel's inner planes held. The barriers use this stack's line-up, HSE06 edges for the channel, and dielectric-dependent PBE0 edges for the vibrating glass. The channel is two mirrored halves, whose backs are capped with hydrogen and face each other across a gap.", "check_against_measurements": {"summary": "Barriers for holes were compared with 18 photoemission values from three groups, mostly of simple oxides on GaN. A change of insulator within one group's values was 0.63 eV off, against 1.03 eV for predicting no change, but among the metal oxides alone it was hardly better than predicting no change. Barriers for electrons failed the same check (1.6 eV off, no better than no change), and oxynitrides, the interface's own dipole and the other properties are unchecked.", "properties": {"barrier for holes": {"bar": "missed, with an error in a change of 0.63 eV, where 0.5 was allowed and predicting no change gives 1.03", "least_change_taken_as_resolved": "0.65 eV"}}, "failed": {"barrier for electrons": "an error in a change of 1.63 eV, against a bar of 0.50 and 1.60 for predicting no change"}}, "known_limit": "Against 12 measured cases on GaN and SiC, ten of this method's conduction edges were within about 0.8 eV, as often high as low. MgO's was about 3 eV too low, and that of an oxide of Al and Ti 1.5 eV too high. So a change in the barrier for electrons between insulators was no better than predicting none.", "caveats": ["By our own rule, a cell is partly crystallised if its cations' strongest Bragg peak is over half a perfect crystal's. Glassy ones have 0.15 to 0.4 of it, and some lie between.", "The hybrid's gaps of these glasses can miss those of real films by about 2 eV either way. Silica's is 9.9 eV against a measured 8.9 (Afanas'ev and Stesmans, 2000), and MgO's barriers on GaN are 2.3 eV for holes and 0.1 for electrons, against a measured 1.2 and 2.8 (Supardan and colleagues, 2019)."], "against_photoemission": "This very pair wasn't compared. In the check's SiO₂ on 4H-SiC, the insulator's conduction edge over the channel's valence edge is 0.13 eV above one group's measured value, and the barrier for holes is 0.88 eV above one group's measured value. This design may miss by another amount.", "quench_ps": 13.8, "partly_crystallised": false, "strongest_bragg_peak_of_the_cations": 0.244, "barriers_ev": {"electrons": 1.419, "holes": 3.66}, "r2scan_gap_at_one_k_point_ev": 0.066, "largest_force_left_ev_angstrom": 1.135, "structure_from_learned_potential": {"lattice_angstrom": [[9.228, 5.328, 0.0], [-9.228, 5.328, 0.0], [0.0, 0.0, 48.288]], "sites_fractional": [["Si", 0.004, 0.504, 0.5675], ["Si", 0.1725, 0.8394, 0.5668], ["Si", 0.0029, 0.0004, 0.5685], ["Si", 0.1682, 0.3318, 0.5684], ["Si", 0.3371, 0.6692, 0.5676], ["Si", 0.3397, 0.1698, 0.5669], ["Si", 0.5029, 0.5031, 0.5676], ["Si", 0.6625, 0.8376, 0.569], ["Si", 0.5013, 0.0022, 0.5675], ["Si", 0.6636, 0.3326, 0.5683], ["Si", 0.8357, 0.672, 0.5687], ["Si", 0.835, 0.1744, 0.5692], ["C", 0.1694, 0.6697, 0.5548], ["C", 0.3376, 0.0034, 0.5536], ["C", 0.1691, 0.1667, 0.5551], ["C", 0.3338, 0.5, 0.5551], ["C", 0.4997, 0.8366, 0.5538], ["C", 0.5028, 0.3377, 0.5538], ["C", 0.6687, 0.672, 0.5553], ["C", 0.8351, 0.0045, 0.5566], ["C", 0.6675, 0.1686, 0.5548], ["C", 0.8331, 0.5017, 0.556], ["C", 0.0023, 0.8349, 0.5544], ["C", 0.0028, 0.3358, 0.5549], ["Si", 0.1672, 0.6672, 0.5156], ["Si", 0.3342, 0.0005, 0.5151], ["Si", 0.1668, 0.1665, 0.5158], ["Si", 0.3332, 0.4997, 0.5158], ["Si", 0.5, 0.8341, 0.5153], ["Si", 0.5007, 0.3342, 0.5153], ["Si", 0.6671, 0.6679, 0.516], ["Si", 0.8335, 0.0009, 0.5165], ["Si", 0.6667, 0.1667, 0.5157], ["Si", 0.8328, 0.5002, 0.5161], ["Si", 0.0001, 0.8335, 0.5155], ["Si", 0.0004, 0.3334, 0.5158], ["C", 0.1667, 0.5, 0.5024], ["C", 0.3333, 0.8333, 0.5024], ["C", 0.1667, 1.0, 0.5024], ["C", 0.3333, 0.3333, 0.5024], ["C", 0.5, 0.6667, 0.5024], ["C", 0.5, 0.1667, 0.5024], ["C", 0.6667, 0.5, 0.5024], ["C", 0.8333, 0.8333, 0.5024], ["C", 0.6667, 1.0, 0.5024], ["C", 0.8333, 0.3333, 0.5024], ["C", 0.0, 0.6667, 0.5024], ["C", 0.0, 0.1667, 0.5024], ["Si", 0.1667, 0.5, 0.4632], ["Si", 0.3333, 0.8333, 0.4632], ["Si", 0.1667, 1.0, 0.4632], ["Si", 0.3333, 0.3333, 0.4632], ["Si", 0.5, 0.6667, 0.4632], ["Si", 0.5, 0.1667, 0.4632], ["Si", 0.6667, 0.5, 0.4632], ["Si", 0.8333, 0.8333, 0.4632], ["Si", 0.6667, 1.0, 0.4632], ["Si", 0.8333, 0.3333, 0.4632], ["Si", 0.0, 0.6667, 0.4632], ["Si", 0.0, 0.1667, 0.4632], ["C", 0.1667, 0.6667, 0.4502], ["C", 0.3333, 0.0, 0.4502], ["C", 0.1667, 0.1667, 0.4502], ["C", 0.3333, 0.5, 0.4502], ["C", 0.5, 0.8333, 0.4502], ["C", 0.5, 0.3333, 0.4502], ["C", 0.6667, 0.6667, 0.4502], ["C", 0.8333, 0.0, 0.4502], ["C", 0.6667, 0.1667, 0.4502], ["C", 0.8333, 0.5, 0.4502], ["C", 0.0, 0.8333, 0.4502], ["C", 0.0, 0.3333, 0.4502], ["Si", 0.1667, 0.6667, 0.4111], ["Si", 0.3333, 0.0, 0.4111], ["Si", 0.1667, 0.1667, 0.4111], ["Si", 0.3333, 0.5, 0.4111], ["Si", 0.5, 0.8333, 0.4111], ["Si", 0.5, 0.3333, 0.4111], ["Si", 0.6667, 0.6667, 0.4111], ["Si", 0.8333, 0.0, 0.4111], ["Si", 0.6667, 0.1667, 0.4111], ["Si", 0.8333, 0.5, 0.4111], ["Si", 0.0, 0.8333, 0.4111], ["Si", 0.0, 0.3333, 0.4111], ["C", 1.0, 0.5, 0.3982], ["C", 0.1667, 0.8333, 0.3982], ["C", 0.0, 0.0, 0.3982], ["C", 0.1667, 0.3333, 0.3982], ["C", 0.3333, 0.6667, 0.3982], ["C", 0.3333, 0.1667, 0.3982], ["C", 0.5, 0.5, 0.3982], ["C", 0.6667, 0.8333, 0.3982], ["C", 0.5, 1.0, 0.3982], ["C", 0.6667, 0.3333, 0.3982], ["C", 0.8333, 0.6667, 0.3982], ["C", 0.8333, 0.1667, 0.3982], ["Si", 1.0, 0.5, 0.3589], ["Si", 0.1667, 0.8333, 0.3589], ["Si", 0.0, 0.0, 0.3589], ["Si", 0.1667, 0.3333, 0.3589], ["Si", 0.3333, 0.6667, 0.3589], ["Si", 0.3333, 0.1667, 0.3589], ["Si", 0.5, 0.5, 0.3589], ["Si", 0.6667, 0.8333, 0.3589], ["Si", 0.5, 1.0, 0.3589], ["Si", 0.6667, 0.3333, 0.3589], ["Si", 0.8333, 0.6667, 0.3589], ["Si", 0.8333, 0.1667, 0.3589], ["C", 0.1667, 0.6667, 0.3459], ["C", 0.3333, 0.0, 0.3459], ["C", 0.1667, 0.1667, 0.3459], ["C", 0.3333, 0.5, 0.3459], ["C", 0.5, 0.8333, 0.3459], ["C", 0.5, 0.3333, 0.3459], ["C", 0.6667, 0.6667, 0.3459], ["C", 0.8333, 0.0, 0.3459], ["C", 0.6667, 0.1667, 0.3459], ["C", 0.8333, 0.5, 0.3459], ["C", 0.0, 0.8333, 0.3459], ["C", 0.0, 0.3333, 0.3459], ["H", 0.1667, 0.6667, 0.3237], ["H", 0.3333, 0.0, 0.3237], ["H", 0.1667, 0.1667, 0.3237], ["H", 0.3333, 0.5, 0.3237], ["H", 0.5, 0.8333, 0.3237], ["H", 0.5, 0.3333, 0.3237], ["H", 0.6667, 0.6667, 0.3237], ["H", 0.8333, 0.0, 0.3237], ["H", 0.6667, 0.1667, 0.3237], ["H", 0.8333, 0.5, 0.3237], ["H", 0.0, 0.8333, 0.3237], ["H", 0.0, 0.3333, 0.3237], ["Si", 0.0032, 0.5035, 0.9995], ["Si", 0.1656, 0.8296, 1.0], ["Si", 0.9972, 0.9976, 0.0005], ["Si", 0.1683, 0.3323, 0.9993], ["Si", 0.3284, 0.666, 0.9993], ["Si", 0.3327, 0.1655, 0.0008], ["Si", 0.4979, 0.4975, 0.0002], ["Si", 0.6662, 0.8326, 0.0009], ["Si", 0.502, 0.0024, 0.0006], ["Si", 0.6652, 0.3308, 0.0013], ["Si", 0.8325, 0.6676, 0.0006], ["Si", 0.8299, 0.1664, 0.0006], ["C", 0.1661, 0.6663, 0.0145], ["C", 0.3324, 0.9983, 0.0127], ["C", 0.1645, 0.1647, 0.0132], ["C", 0.3323, 0.5008, 0.0129], ["C", 0.4982, 0.8322, 0.0123], ["C", 0.4994, 0.3326, 0.0139], ["C", 0.6642, 0.6644, 0.0136], ["C", 0.8323, 0.0008, 0.0138], ["C", 0.6661, 0.1665, 0.0151], ["C", 0.8336, 0.5004, 0.0124], ["C", 0.0007, 0.833, 0.0136], ["C", 0.0007, 0.3336, 0.0119], ["Si", 0.1665, 0.6664, 0.0525], ["Si", 0.3331, 0.9996, 0.0519], ["Si", 0.166, 0.1663, 0.0521], ["Si", 0.333, 0.5004, 0.0518], ["Si", 0.4995, 0.8329, 0.0518], ["Si", 0.4999, 0.3332, 0.0524], ["Si", 0.6659, 0.666, 0.0523], ["Si", 0.8332, 0.0004, 0.0523], ["Si", 0.6665, 0.1666, 0.0529], ["Si", 0.8337, 0.5004, 0.0518], ["Si", 0.0004, 0.8333, 0.0522], ["Si", 0.0005, 0.3336, 0.0516], ["C", 0.1667, 0.5, 0.0651], ["C", 0.3333, 0.8333, 0.0651], ["C", 0.1667, 1.0, 0.0651], ["C", 0.3333, 0.3333, 0.0651], ["C", 0.5, 0.6667, 0.0651], ["C", 0.5, 0.1667, 0.0651], ["C", 0.6667, 0.5, 0.0651], ["C", 0.8333, 0.8333, 0.0651], ["C", 0.6667, 1.0, 0.0651], ["C", 0.8333, 0.3333, 0.0651], ["C", 0.0, 0.6667, 0.0651], ["C", 0.0, 0.1667, 0.0651], ["Si", 0.1667, 0.5, 0.1043], ["Si", 0.3333, 0.8333, 0.1043], ["Si", 0.1667, 1.0, 0.1043], ["Si", 0.3333, 0.3333, 0.1043], ["Si", 0.5, 0.6667, 0.1043], ["Si", 0.5, 0.1667, 0.1043], ["Si", 0.6667, 0.5, 0.1043], ["Si", 0.8333, 0.8333, 0.1043], ["Si", 0.6667, 1.0, 0.1043], ["Si", 0.8333, 0.3333, 0.1043], ["Si", 0.0, 0.6667, 0.1043], ["Si", 0.0, 0.1667, 0.1043], ["C", 0.1667, 0.6667, 0.1173], ["C", 0.3333, 0.0, 0.1173], ["C", 0.1667, 0.1667, 0.1173], ["C", 0.3333, 0.5, 0.1173], ["C", 0.5, 0.8333, 0.1173], ["C", 0.5, 0.3333, 0.1173], ["C", 0.6667, 0.6667, 0.1173], ["C", 0.8333, 0.0, 0.1173], ["C", 0.6667, 0.1667, 0.1173], ["C", 0.8333, 0.5, 0.1173], ["C", 0.0, 0.8333, 0.1173], ["C", 0.0, 0.3333, 0.1173], ["Si", 0.1667, 0.6667, 0.1564], ["Si", 0.3333, 0.0, 0.1564], ["Si", 0.1667, 0.1667, 0.1564], ["Si", 0.3333, 0.5, 0.1564], ["Si", 0.5, 0.8333, 0.1564], ["Si", 0.5, 0.3333, 0.1564], ["Si", 0.6667, 0.6667, 0.1564], ["Si", 0.8333, 0.0, 0.1564], ["Si", 0.6667, 0.1667, 0.1564], ["Si", 0.8333, 0.5, 0.1564], ["Si", 0.0, 0.8333, 0.1564], ["Si", 0.0, 0.3333, 0.1564], ["C", 1.0, 0.5, 0.1694], ["C", 0.1667, 0.8333, 0.1694], ["C", 0.0, 0.0, 0.1694], ["C", 0.1667, 0.3333, 0.1694], ["C", 0.3333, 0.6667, 0.1694], ["C", 0.3333, 0.1667, 0.1694], ["C", 0.5, 0.5, 0.1694], ["C", 0.6667, 0.8333, 0.1694], ["C", 0.5, 1.0, 0.1694], ["C", 0.6667, 0.3333, 0.1694], ["C", 0.8333, 0.6667, 0.1694], ["C", 0.8333, 0.1667, 0.1694], ["Si", 1.0, 0.5, 0.2086], ["Si", 0.1667, 0.8333, 0.2086], ["Si", 0.0, 0.0, 0.2086], ["Si", 0.1667, 0.3333, 0.2086], ["Si", 0.3333, 0.6667, 0.2086], ["Si", 0.3333, 0.1667, 0.2086], ["Si", 0.5, 0.5, 0.2086], ["Si", 0.6667, 0.8333, 0.2086], ["Si", 0.5, 1.0, 0.2086], ["Si", 0.6667, 0.3333, 0.2086], ["Si", 0.8333, 0.6667, 0.2086], ["Si", 0.8333, 0.1667, 0.2086], ["C", 0.1667, 0.6667, 0.2216], ["C", 0.3333, 0.0, 0.2216], ["C", 0.1667, 0.1667, 0.2216], ["C", 0.3333, 0.5, 0.2216], ["C", 0.5, 0.8333, 0.2216], ["C", 0.5, 0.3333, 0.2216], ["C", 0.6667, 0.6667, 0.2216], ["C", 0.8333, 0.0, 0.2216], ["C", 0.6667, 0.1667, 0.2216], ["C", 0.8333, 0.5, 0.2216], ["C", 0.0, 0.8333, 0.2216], ["C", 0.0, 0.3333, 0.2216], ["H", 0.1667, 0.6667, 0.2438], ["H", 0.3333, 0.0, 0.2438], ["H", 0.1667, 0.1667, 0.2438], ["H", 0.3333, 0.5, 0.2438], ["H", 0.5, 0.8333, 0.2438], ["H", 0.5, 0.3333, 0.2438], ["H", 0.6667, 0.6667, 0.2438], ["H", 0.8333, 0.0, 0.2438], ["H", 0.6667, 0.1667, 0.2438], ["H", 0.8333, 0.5, 0.2438], ["H", 0.0, 0.8333, 0.2438], ["H", 0.0, 0.3333, 0.2438], ["Ge", 0.4031, 0.079, 0.7551], ["Si", 0.964, 0.2853, 0.6984], ["O", 0.8163, 0.2946, 0.6961], ["O", 0.9849, 0.7809, 0.7242], ["O", 0.3124, 0.4643, 0.6453], ["O", 0.9713, 0.974, 0.9671], ["O", 0.3334, 0.1748, 0.9674], ["O", 0.3185, 0.8072, 0.6415], ["O", 0.1848, 0.329, 0.9659], ["O", 0.5536, 0.3872, 0.742], ["O", 0.5239, 0.0253, 0.9674], ["Si", 0.8275, 0.8301, 0.9543], ["O", 0.1792, 0.7248, 0.7006], ["Si", 0.9141, 0.8288, 0.7479], ["O", 0.0612, 0.8216, 0.6454], ["O", 0.6862, 0.8325, 0.9676], ["Si", 0.9256, 0.9212, 0.8046], ["O", 0.6512, 0.3165, 0.6022], ["O", 0.0221, 0.3269, 0.6452], ["O", 0.1583, 0.1117, 0.8734], ["O", 0.0305, 0.3627, 0.7826], ["O", 0.129, 0.3644, 0.8774], ["Ge", 0.1621, 0.8687, 0.7129], ["O", 0.8351, 0.199, 0.603], ["O", 0.1437, 0.6571, 0.9186], ["Si", 0.4189, 0.5729, 0.7399], ["O", 0.3439, 0.3106, 0.9163], ["Ge", 0.767, 0.8925, 0.8946], ["O", 0.3741, 0.2744, 0.6976], ["O", 0.8668, 0.343, 0.8853], ["O", 0.3392, 0.4208, 0.758], ["Si", 0.5243, 0.4088, 0.7096], ["Si", 0.6468, 0.1288, 0.7443], ["O", 0.186, 0.8567, 0.6001], ["O", 0.1836, 0.0063, 0.6915], ["Si", 0.4503, 0.3668, 0.7683], ["O", 0.8853, 0.9558, 0.7379], ["O", 0.5963, 0.0469, 0.8719], ["Ge", 0.0467, 0.9256, 0.8631], ["O", 0.3701, 0.1955, 0.7762], ["O", 0.4945, 0.5452, 0.7129], ["O", 0.0844, 0.5859, 0.8695], ["O", 0.1607, 0.1846, 0.6519], ["O", 0.9148, 0.0695, 0.8078], ["O", 0.3518, 0.6756, 0.6009], ["O", 0.3952, 0.3548, 0.8645], ["Ge", 0.4745, 0.8309, 0.621], ["O", 0.5796, 0.8156, 0.8936], ["O", 0.5315, 0.6943, 0.7621], ["O", 0.5133, 0.5059, 0.601], ["O", 0.7807, 0.2772, 0.7572], ["Si", 0.2042, 0.7416, 0.8865], ["O", 0.3586, 0.1725, 0.6], ["Ge", 0.2146, 0.2909, 0.858], ["O", 0.1646, 0.8097, 0.9665], ["Si", 0.1639, 0.3195, 0.6356], ["Si", 0.4756, 0.8829, 0.8833], ["O", 0.5632, 0.8393, 0.6521], ["O", 0.777, 0.6746, 0.7567], ["O", 0.8445, 0.44, 0.6465], ["Si", 0.6758, 0.7869, 0.6606], ["O", 0.9994, 0.9033, 0.7768], ["O", 0.2454, 0.9264, 0.7456], ["O", 0.7028, 0.8203, 0.6936], ["Si", 0.6642, 0.1698, 0.9542], ["O", 0.9842, 0.261, 0.7316], ["O", 0.6614, 0.4323, 0.6913], ["O", 0.0126, 0.5072, 0.6013], ["O", 0.8356, 0.8723, 0.6473], ["O", 0.3061, 0.6687, 0.9658], ["O", 0.0092, 0.9925, 0.6022], ["O", 0.4977, 0.0009, 0.6026], ["O", 0.0243, 0.5268, 0.9662], ["O", 0.1231, 0.8402, 0.881], ["O", 0.8609, 0.8637, 0.8688], ["O", 0.6386, 0.8434, 0.602], ["Ge", 0.4984, 0.189, 0.6237], ["O", 0.8425, 0.6854, 0.6026], ["Ge", 0.803, 0.9852, 0.7099], ["O", 0.9525, 0.3313, 0.8365], ["O", 0.8414, 0.0776, 0.9018], ["Ge", 0.6523, 0.6611, 0.7812], ["Ge", 0.3365, 0.3253, 0.9505], ["O", 0.684, 0.023, 0.7277], ["Si", 0.1546, 0.5793, 0.7158], ["O", 0.3623, 0.8806, 0.906], ["Ge", 0.91, 0.3607, 0.6232], ["Ge", 0.9365, 0.8392, 0.624], ["Si", 0.1639, 0.6693, 0.9509], ["Ge", 0.7448, 0.1647, 0.8922], ["O", 0.7555, 0.7875, 0.807], ["O", 0.6642, 0.3115, 0.968], ["O", 0.3422, 0.7695, 0.8638], ["Si", 0.9548, 0.3582, 0.7534], ["O", 0.4648, 0.3149, 0.6459], ["O", 0.1058, 0.4463, 0.6938], ["O", 0.306, 0.6213, 0.7308], ["O", 0.0356, 0.9158, 0.8276], ["O", 0.6118, 0.6148, 0.6554], ["O", 0.8072, 0.1681, 0.9672], ["Ge", 0.393, 0.2201, 0.8879], ["Si", 0.015, 0.4152, 0.8661], ["O", 0.1649, 0.3163, 0.602], ["O", 0.1842, 0.2916, 0.8227], ["Ge", 0.477, 0.4804, 0.6358], ["O", 0.3259, 0.0475, 0.6446], ["O", 0.0314, 0.5215, 0.7407], ["Si", 0.2221, 0.8756, 0.633], ["O", 0.5523, 0.4796, 0.7928], ["O", 0.5251, 0.1472, 0.7262], ["O", 0.8309, 0.6894, 0.9673], ["O", 0.5362, 0.0499, 0.7713], ["O", 0.6581, 0.1789, 0.922], ["Ge", 0.2879, 0.1568, 0.6695], ["O", 0.8168, 0.8185, 0.922], ["Ge", 0.7182, 0.332, 0.6717], ["O", 0.6021, 0.1757, 0.6526], ["O", 0.4854, 0.4805, 0.9667], ["O", 0.923, 0.1241, 0.6875], ["Ge", 0.0145, 0.2584, 0.8108]]}, "structure_after_r2scan": {"lattice_angstrom": [[9.228, 5.328, 0.0], [-9.228, 5.328, 0.0], [0.0, 0.0, 48.288]], "sites_fractional": [["Si", 0.0035, 0.5017, 0.5674], ["Si", 0.1715, 0.8372, 0.5664], ["Si", 0.0019, 0.9984, 0.5681], ["Si", 0.1679, 0.3299, 0.5682], ["Si", 0.3365, 0.6673, 0.5671], ["Si", 0.3386, 0.1677, 0.5666], ["Si", 0.5021, 0.5012, 0.5674], ["Si", 0.662, 0.836, 0.5686], ["Si", 0.5004, 1.0, 0.5672], ["Si", 0.663, 0.3308, 0.5679], ["Si", 0.8349, 0.6701, 0.5682], ["Si", 0.8344, 0.1721, 0.5685], ["C", 0.1683, 0.6677, 0.5546], ["C", 0.3363, 0.0011, 0.5534], ["C", 0.1679, 0.1647, 0.5549], ["C", 0.3328, 0.4979, 0.5549], ["C", 0.4987, 0.8346, 0.5535], ["C", 0.5016, 0.3357, 0.5537], ["C", 0.6676, 0.6699, 0.5551], ["C", 0.8341, 0.0023, 0.5562], ["C", 0.6665, 0.1664, 0.5545], ["C", 0.8326, 0.4998, 0.5559], ["C", 0.0014, 0.833, 0.5542], ["C", 0.0026, 0.3339, 0.5547], ["Si", 0.1672, 0.6669, 0.5155], ["Si", 0.3343, 0.0003, 0.515], ["Si", 0.1669, 0.1663, 0.5157], ["Si", 0.3331, 0.4994, 0.5157], ["Si", 0.5, 0.834, 0.5152], ["Si", 0.5007, 0.3341, 0.5153], ["Si", 0.6671, 0.6677, 0.5159], ["Si", 0.8335, 0.0007, 0.5163], ["Si", 0.6666, 0.1664, 0.5156], ["Si", 0.8329, 0.5, 0.5161], ["Si", 0.0002, 0.8333, 0.5155], ["Si", 0.0007, 0.3333, 0.5157], ["C", 0.1667, 0.5, 0.5024], ["C", 0.3333, 0.8333, 0.5024], ["C", 0.1667, 1.0, 0.5024], ["C", 0.3333, 0.3333, 0.5024], ["C", 0.5, 0.6667, 0.5024], ["C", 0.5, 0.1667, 0.5024], ["C", 0.6667, 0.5, 0.5024], ["C", 0.8333, 0.8333, 0.5024], ["C", 0.6667, 1.0, 0.5024], ["C", 0.8333, 0.3333, 0.5024], ["C", 0.0, 0.6667, 0.5024], ["C", 0.0, 0.1667, 0.5024], ["Si", 0.1667, 0.5, 0.4632], ["Si", 0.3333, 0.8333, 0.4632], ["Si", 0.1667, 1.0, 0.4632], ["Si", 0.3333, 0.3333, 0.4632], ["Si", 0.5, 0.6667, 0.4632], ["Si", 0.5, 0.1667, 0.4632], ["Si", 0.6667, 0.5, 0.4632], ["Si", 0.8333, 0.8333, 0.4632], ["Si", 0.6667, 1.0, 0.4632], ["Si", 0.8333, 0.3333, 0.4632], ["Si", 0.0, 0.6667, 0.4632], ["Si", 0.0, 0.1667, 0.4632], ["C", 0.1667, 0.6667, 0.4502], ["C", 0.3333, 0.0, 0.4502], ["C", 0.1667, 0.1667, 0.4502], ["C", 0.3333, 0.5, 0.4502], ["C", 0.5, 0.8333, 0.4502], ["C", 0.5, 0.3333, 0.4502], ["C", 0.6667, 0.6667, 0.4502], ["C", 0.8333, 0.0, 0.4502], ["C", 0.6667, 0.1667, 0.4502], ["C", 0.8333, 0.5, 0.4502], ["C", 0.0, 0.8333, 0.4502], ["C", 0.0, 0.3333, 0.4502], ["Si", 0.1667, 0.6667, 0.4111], ["Si", 0.3333, 0.0, 0.4111], ["Si", 0.1667, 0.1667, 0.4111], ["Si", 0.3333, 0.5, 0.4111], ["Si", 0.5, 0.8333, 0.4111], ["Si", 0.5, 0.3333, 0.4111], ["Si", 0.6667, 0.6667, 0.4111], ["Si", 0.8333, 0.0, 0.4111], ["Si", 0.6667, 0.1667, 0.4111], ["Si", 0.8333, 0.5, 0.4111], ["Si", 0.0, 0.8333, 0.4111], ["Si", 0.0, 0.3333, 0.4111], ["C", 1.0, 0.5, 0.3982], ["C", 0.1667, 0.8333, 0.3982], ["C", 0.0, 0.0, 0.3982], ["C", 0.1667, 0.3333, 0.3982], ["C", 0.3333, 0.6667, 0.3982], ["C", 0.3333, 0.1667, 0.3982], ["C", 0.5, 0.5, 0.3982], ["C", 0.6667, 0.8333, 0.3982], ["C", 0.5, 1.0, 0.3982], ["C", 0.6667, 0.3333, 0.3982], ["C", 0.8333, 0.6667, 0.3982], ["C", 0.8333, 0.1667, 0.3982], ["Si", 1.0, 0.5, 0.3589], ["Si", 0.1667, 0.8333, 0.3589], ["Si", 0.0, 0.0, 0.3589], ["Si", 0.1667, 0.3333, 0.3589], ["Si", 0.3333, 0.6667, 0.3589], ["Si", 0.3333, 0.1667, 0.3589], ["Si", 0.5, 0.5, 0.3589], ["Si", 0.6667, 0.8333, 0.3589], ["Si", 0.5, 1.0, 0.3589], ["Si", 0.6667, 0.3333, 0.3589], ["Si", 0.8333, 0.6667, 0.3589], ["Si", 0.8333, 0.1667, 0.3589], ["C", 0.1667, 0.6667, 0.3459], ["C", 0.3333, 0.0, 0.3459], ["C", 0.1667, 0.1667, 0.3459], ["C", 0.3333, 0.5, 0.3459], ["C", 0.5, 0.8333, 0.3459], ["C", 0.5, 0.3333, 0.3459], ["C", 0.6667, 0.6667, 0.3459], ["C", 0.8333, 0.0, 0.3459], ["C", 0.6667, 0.1667, 0.3459], ["C", 0.8333, 0.5, 0.3459], ["C", 0.0, 0.8333, 0.3459], ["C", 0.0, 0.3333, 0.3459], ["H", 0.1667, 0.6667, 0.3237], ["H", 0.3333, 0.0, 0.3237], ["H", 0.1667, 0.1667, 0.3237], ["H", 0.3333, 0.5, 0.3237], ["H", 0.5, 0.8333, 0.3237], ["H", 0.5, 0.3333, 0.3237], ["H", 0.6667, 0.6667, 0.3237], ["H", 0.8333, 0.0, 0.3237], ["H", 0.6667, 0.1667, 0.3237], ["H", 0.8333, 0.5, 0.3237], ["H", 0.0, 0.8333, 0.3237], ["H", 0.0, 0.3333, 0.3237], ["Si", 0.0016, 0.5022, 0.9991], ["Si", 0.165, 0.8298, 0.0001], ["Si", 0.9966, 0.997, 0.0004], ["Si", 0.1666, 0.3309, 0.9993], ["Si", 0.3289, 0.6655, 0.9994], ["Si", 0.3318, 0.1622, 0.0015], ["Si", 0.4972, 0.4962, 0.9998], ["Si", 0.6649, 0.8319, 0.001], ["Si", 0.5013, 0.0013, 0.0003], ["Si", 0.6647, 0.331, 0.0012], ["Si", 0.8316, 0.6668, 0.0003], ["Si", 0.8301, 0.1656, 0.0005], ["C", 0.1652, 0.6653, 0.0138], ["C", 0.332, 0.9963, 0.0127], ["C", 0.1639, 0.1638, 0.013], ["C", 0.3318, 0.4998, 0.0122], ["C", 0.4975, 0.8316, 0.012], ["C", 0.4987, 0.3316, 0.0135], ["C", 0.6633, 0.6633, 0.0131], ["C", 0.8318, 0.0002, 0.0134], ["C", 0.6658, 0.166, 0.0146], ["C", 0.8332, 0.5, 0.0119], ["C", 1.0, 0.8322, 0.0131], ["C", 0.9999, 0.3331, 0.0114], ["Si", 0.1663, 0.6663, 0.0523], ["Si", 0.3331, 0.9991, 0.0522], ["Si", 0.1657, 0.166, 0.0522], ["Si", 0.333, 0.5002, 0.0518], ["Si", 0.4994, 0.8329, 0.0519], ["Si", 0.5, 0.3333, 0.0524], ["Si", 0.6656, 0.6655, 0.0522], ["Si", 0.8332, 0.0004, 0.0523], ["Si", 0.6664, 0.1663, 0.0528], ["Si", 0.8337, 0.5004, 0.0518], ["Si", 0.0003, 0.8331, 0.0522], ["Si", 0.0004, 0.3336, 0.0516], ["C", 0.1667, 0.5, 0.0651], ["C", 0.3333, 0.8333, 0.0651], ["C", 0.1667, 1.0, 0.0651], ["C", 0.3333, 0.3333, 0.0651], ["C", 0.5, 0.6667, 0.0651], ["C", 0.5, 0.1667, 0.0651], ["C", 0.6667, 0.5, 0.0651], ["C", 0.8333, 0.8333, 0.0651], ["C", 0.6667, 1.0, 0.0651], ["C", 0.8333, 0.3333, 0.0651], ["C", 0.0, 0.6667, 0.0651], ["C", 0.0, 0.1667, 0.0651], ["Si", 0.1667, 0.5, 0.1043], ["Si", 0.3333, 0.8333, 0.1043], ["Si", 0.1667, 1.0, 0.1043], ["Si", 0.3333, 0.3333, 0.1043], ["Si", 0.5, 0.6667, 0.1043], ["Si", 0.5, 0.1667, 0.1043], ["Si", 0.6667, 0.5, 0.1043], ["Si", 0.8333, 0.8333, 0.1043], ["Si", 0.6667, 1.0, 0.1043], ["Si", 0.8333, 0.3333, 0.1043], ["Si", 0.0, 0.6667, 0.1043], ["Si", 0.0, 0.1667, 0.1043], ["C", 0.1667, 0.6667, 0.1173], ["C", 0.3333, 0.0, 0.1173], ["C", 0.1667, 0.1667, 0.1173], ["C", 0.3333, 0.5, 0.1173], ["C", 0.5, 0.8333, 0.1173], ["C", 0.5, 0.3333, 0.1173], ["C", 0.6667, 0.6667, 0.1173], ["C", 0.8333, 0.0, 0.1173], ["C", 0.6667, 0.1667, 0.1173], ["C", 0.8333, 0.5, 0.1173], ["C", 0.0, 0.8333, 0.1173], ["C", 0.0, 0.3333, 0.1173], ["Si", 0.1667, 0.6667, 0.1564], ["Si", 0.3333, 0.0, 0.1564], ["Si", 0.1667, 0.1667, 0.1564], ["Si", 0.3333, 0.5, 0.1564], ["Si", 0.5, 0.8333, 0.1564], ["Si", 0.5, 0.3333, 0.1564], ["Si", 0.6667, 0.6667, 0.1564], ["Si", 0.8333, 0.0, 0.1564], ["Si", 0.6667, 0.1667, 0.1564], ["Si", 0.8333, 0.5, 0.1564], ["Si", 0.0, 0.8333, 0.1564], ["Si", 0.0, 0.3333, 0.1564], ["C", 1.0, 0.5, 0.1694], ["C", 0.1667, 0.8333, 0.1694], ["C", 0.0, 0.0, 0.1694], ["C", 0.1667, 0.3333, 0.1694], ["C", 0.3333, 0.6667, 0.1694], ["C", 0.3333, 0.1667, 0.1694], ["C", 0.5, 0.5, 0.1694], ["C", 0.6667, 0.8333, 0.1694], ["C", 0.5, 1.0, 0.1694], ["C", 0.6667, 0.3333, 0.1694], ["C", 0.8333, 0.6667, 0.1694], ["C", 0.8333, 0.1667, 0.1694], ["Si", 1.0, 0.5, 0.2086], ["Si", 0.1667, 0.8333, 0.2086], ["Si", 0.0, 0.0, 0.2086], ["Si", 0.1667, 0.3333, 0.2086], ["Si", 0.3333, 0.6667, 0.2086], ["Si", 0.3333, 0.1667, 0.2086], ["Si", 0.5, 0.5, 0.2086], ["Si", 0.6667, 0.8333, 0.2086], ["Si", 0.5, 1.0, 0.2086], ["Si", 0.6667, 0.3333, 0.2086], ["Si", 0.8333, 0.6667, 0.2086], ["Si", 0.8333, 0.1667, 0.2086], ["C", 0.1667, 0.6667, 0.2216], ["C", 0.3333, 0.0, 0.2216], ["C", 0.1667, 0.1667, 0.2216], ["C", 0.3333, 0.5, 0.2216], ["C", 0.5, 0.8333, 0.2216], ["C", 0.5, 0.3333, 0.2216], ["C", 0.6667, 0.6667, 0.2216], ["C", 0.8333, 0.0, 0.2216], ["C", 0.6667, 0.1667, 0.2216], ["C", 0.8333, 0.5, 0.2216], ["C", 0.0, 0.8333, 0.2216], ["C", 0.0, 0.3333, 0.2216], ["H", 0.1667, 0.6667, 0.2438], ["H", 0.3333, 0.0, 0.2438], ["H", 0.1667, 0.1667, 0.2438], ["H", 0.3333, 0.5, 0.2438], ["H", 0.5, 0.8333, 0.2438], ["H", 0.5, 0.3333, 0.2438], ["H", 0.6667, 0.6667, 0.2438], ["H", 0.8333, 0.0, 0.2438], ["H", 0.6667, 0.1667, 0.2438], ["H", 0.8333, 0.5, 0.2438], ["H", 0.0, 0.8333, 0.2438], ["H", 0.0, 0.3333, 0.2438], ["Ge", 0.4114, 0.0623, 0.756], ["Si", 0.9606, 0.2693, 0.6979], ["O", 0.8109, 0.2738, 0.6957], ["O", 0.9913, 0.7535, 0.7274], ["O", 0.3123, 0.4572, 0.645], ["O", 0.9706, 0.9736, 0.9664], ["O", 0.3302, 0.1637, 0.9676], ["O", 0.3151, 0.8006, 0.6409], ["O", 0.1808, 0.3238, 0.9651], ["O", 0.5541, 0.369, 0.7416], ["O", 0.5235, 0.0249, 0.9665], ["Si", 0.8243, 0.8298, 0.955], ["O", 0.1778, 0.7083, 0.6998], ["Si", 0.9166, 0.8096, 0.7486], ["O", 0.0569, 0.8155, 0.6446], ["O", 0.6823, 0.8314, 0.9672], ["Si", 0.9105, 0.8968, 0.8052], ["O", 0.649, 0.3128, 0.6017], ["O", 0.0202, 0.3138, 0.6446], ["O", 0.1224, 0.0637, 0.8798], ["O", 0.052, 0.3416, 0.782], ["O", 0.1445, 0.3468, 0.8759], ["Ge", 0.1632, 0.8512, 0.7135], ["O", 0.8337, 0.1951, 0.6022], ["O", 0.1636, 0.6738, 0.9185], ["Si", 0.4164, 0.553, 0.7385], ["O", 0.3307, 0.2742, 0.9179], ["Ge", 0.7407, 0.8924, 0.8975], ["O", 0.3767, 0.2521, 0.6977], ["O", 0.8823, 0.3443, 0.8837], ["O", 0.3376, 0.3996, 0.7564], ["Si", 0.525, 0.3907, 0.7092], ["Si", 0.6573, 0.1117, 0.7474], ["O", 0.1847, 0.8525, 0.5996], ["O", 0.1757, 0.9836, 0.6916], ["Si", 0.4488, 0.3472, 0.7675], ["O", 0.9102, 0.9439, 0.7354], ["O", 0.5951, 0.072, 0.8707], ["Ge", 0.9921, 0.8844, 0.8663], ["O", 0.371, 0.1772, 0.7758], ["O", 0.4945, 0.5265, 0.712], ["O", 0.0945, 0.5654, 0.8665], ["O", 0.1619, 0.1763, 0.652], ["O", 0.9065, 0.0488, 0.8064], ["O", 0.3519, 0.673, 0.6004], ["O", 0.3752, 0.2491, 0.8666], ["Ge", 0.4732, 0.8274, 0.6207], ["O", 0.559, 0.8564, 0.901], ["O", 0.5238, 0.6749, 0.7612], ["O", 0.5107, 0.5021, 0.6007], ["O", 0.7931, 0.2607, 0.7599], ["Si", 0.1611, 0.7079, 0.8853], ["O", 0.3571, 0.1679, 0.5997], ["Ge", 0.2083, 0.2411, 0.8597], ["O", 0.1654, 0.8118, 0.9659], ["Si", 0.1649, 0.3114, 0.6355], ["Si", 0.4673, 0.932, 0.8874], ["O", 0.5602, 0.8321, 0.6518], ["O", 0.769, 0.6612, 0.7558], ["O", 0.8434, 0.4278, 0.6465], ["Si", 0.6739, 0.7821, 0.6606], ["O", 0.9911, 0.8779, 0.7789], ["O", 0.2562, 0.9116, 0.7453], ["O", 0.6999, 0.8118, 0.6938], ["Si", 0.6661, 0.1714, 0.955], ["O", 0.9875, 0.2457, 0.7308], ["O", 0.6622, 0.4191, 0.6907], ["O", 0.0125, 0.5014, 0.6011], ["O", 0.8325, 0.8708, 0.6468], ["O", 0.3074, 0.6689, 0.9652], ["O", 0.0064, 0.9884, 0.6018], ["O", 0.4953, 0.9963, 0.6023], ["O", 0.0235, 0.5266, 0.9651], ["O", 0.0644, 0.7868, 0.8819], ["O", 0.8096, 0.8399, 0.8694], ["O", 0.6369, 0.8416, 0.6015], ["Ge", 0.4974, 0.1872, 0.6233], ["O", 0.8409, 0.6831, 0.6022], ["Ge", 0.8105, 0.9724, 0.7106], ["O", 0.966, 0.3137, 0.8353], ["O", 0.8431, 0.0812, 0.8976], ["Ge", 0.6434, 0.6423, 0.7804], ["Ge", 0.3319, 0.3143, 0.9527], ["O", 0.6986, 0.0058, 0.7319], ["Si", 0.1532, 0.5628, 0.7151], ["O", 0.3725, 0.9953, 0.9049], ["Ge", 0.9123, 0.3537, 0.6229], ["Ge", 0.9328, 0.8359, 0.6237], ["Si", 0.1654, 0.6707, 0.9521], ["Ge", 0.7489, 0.1741, 0.8922], ["O", 0.7409, 0.7674, 0.8069], ["O", 0.6645, 0.3129, 0.9674], ["O", 0.3269, 0.8002, 0.8727], ["Si", 0.9657, 0.3413, 0.7539], ["O", 0.4687, 0.3121, 0.6454], ["O", 0.0997, 0.4309, 0.6928], ["O", 0.3069, 0.6025, 0.7284], ["O", 0.0093, 0.8912, 0.831], ["O", 0.6143, 0.6118, 0.6545], ["O", 0.8086, 0.1674, 0.9665], ["Ge", 0.327, 0.1325, 0.8968], ["Si", 0.026, 0.3922, 0.8646], ["O", 0.1651, 0.3112, 0.6018], ["O", 0.1817, 0.2425, 0.8245], ["Ge", 0.4783, 0.4754, 0.6357], ["O", 0.322, 0.0407, 0.6442], ["O", 0.037, 0.504, 0.7413], ["Si", 0.2181, 0.8682, 0.6326], ["O", 0.5479, 0.4612, 0.7921], ["O", 0.5396, 0.1312, 0.7282], ["O", 0.8288, 0.688, 0.9665], ["O", 0.5416, 0.0339, 0.7737], ["O", 0.6641, 0.1843, 0.9221], ["Ge", 0.2797, 0.1374, 0.6702], ["O", 0.8077, 0.8223, 0.9222], ["Ge", 0.7166, 0.3165, 0.6712], ["O", 0.5991, 0.1646, 0.6514], ["O", 0.4826, 0.4745, 0.9656], ["O", 0.9218, 0.1089, 0.687], ["Ge", 0.0233, 0.2339, 0.8101]]}, "definitions": "The barrier for holes is the channel's valence edge less the insulator's, and that for electrons is the insulator's conduction edge less the channel's. By our own rule, the glass's valence edge passes over one filled level for every 20 anions, which in oxides usually puts it 0.2 to 0.7 eV under the highest, and with nitrogen can put it further. Its conduction edge passes over up to as many empty levels that are spread over fewer than ten atoms.", "run_times": ["r²SCAN and HSE06 on the channel's crystal (8 atoms): 8 s on 16 vCPUs (Intel Xeon).", "melt, quench and vibrations of the glass with PET-MAD, 6 runs (114 atoms): 1,034 to 2,218 s each on 4 vCPUs (AMD EPYC, Intel Xeon).", "r²SCAN relaxation of the glass in the DFT code, 6 runs (114 atoms): 96 to 491 s each on 16 vCPUs (AMD EPYC).", "levels of the glass in the DFT code, once with HSE06 and twice with dielectric-dependent PBE0, 6 runs (114 atoms): 272 to 315 s each on 16 vCPUs (AMD EPYC).", "melt and quench of the insulator on the channel with PET-MAD, 10 runs (288 atoms): 1,221 to 1,894 s each on 16 vCPUs (AMD EPYC, Intel Xeon).", "r²SCAN relaxation of the stack in the DFT code, 10 runs (384 atoms): 221 to 1,138 s each on 16 vCPUs (AMD EPYC, Intel Xeon)."]}